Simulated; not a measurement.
{"series": "Wet etching of Si(OSiH₃)(OH)₂–Cl, with 3 further water molecules", "what_changes": "the etchant", "about": "These values are gathered from the members' own records, and the series may have further members that aren't given here. A pair of members is compared in the methods that have both. The methods disagree on it if two put it in opposite orders, each by more than any stated margin, and it's otherwise too close to tell if one is within that margin. Signs are counted likewise. A percentage is null where the mean size is within the margin. Agreement between methods doesn't show that they're right.", "quantities": [{"quantity": "the free-energy barrier at 25 °C, in kJ/mol, as the largest rise from the separate reactants, their complex or an intermediate", "methods_and_checks": ["Each cluster is a free molecule, whose name gives the bond that breaks after a dash, or as atoms 1 and 2 of its SMILES, and one step's rate isn't a film's etch rate. The functionals' values are def2-TZVPD single points by PySCF 2.15.1, in SMD water unless another continuum is named, on B3LYP-D4's structures, which a learned potential proposed, and with B3LYP-D4's vibrations. Any CCSD(T) is Psi4 1.11's DLPNO, with MP2's correction to the basis limit and ωB97M-V's solvation. The separate reactants are the cluster alone, and the etchant with its waters, each at 1 mol/L but for water, which is pure. Every method's barrier is along the path whose top is the lowest found by ωB97M-V, though it may start from a minimum beside that path, and every method's highest free energy is on that same path, which needn't be the lowest by the other methods. These calculations missed their check against measurements. ωB97M-V's barriers are 13 kJ/mol (17%) off on average for molecules in water, and order 49 of 53 clearly different pairs rightly, but its differences are about as far off as the measured ones are large. Against films' etch rates it's 27 kJ/mol (30%) off for Si, Ge and their compounds, and 44 (54%) too low for metals' oxides. It orders only 24 of 35 clear pairs of films rightly, and wrongly makes nitride faster than silica in dilute HF, and Ge slower than Si in H₂O₂.", {"for": ["OH⁻", "H₃O⁺ (hydrolysis)", "water, helped by HF"], "about": "Water's own path also runs in such a bath, so a barrier above water's doesn't mean that this etchant slows the step."}, {"for": ["H₃O⁺ (hydrolysis)"], "about": "H₃O⁺ has to stay beside the bond, and one of its own few waters attacks, so its barrier is probably higher than in a bath. "}], "members": [{"member": "water", "note": "Direct.", "ωB97M-V": 39.6, "PBE0-D3(BJ)": 43.9, "r²SCAN-D4": 39.5, "LC-ωPBE-D3(BJ)": 44.2, "CCSD(T)": 45.8, "ωB97M-V in C-PCM": 41.1}, {"member": "OH⁻", "note": "Direct.", "ωB97M-V": 45.3, "PBE0-D3(BJ)": 53.1, "r²SCAN-D4": 49.5, "LC-ωPBE-D3(BJ)": 49.9, "CCSD(T)": 51.9, "ωB97M-V in C-PCM": 44.6}, {"member": "H₃O⁺ (hydrolysis)", "note": "Associative.", "PBE0-D3(BJ)": 61.8, "r²SCAN-D4": 60.8, "LC-ωPBE-D3(BJ)": 64.4, "CCSD(T)": 72.0, "ωB97M-V in C-PCM": 71.3}, {"member": "HF", "note": "Associative.", "ωB97M-V": 43.1, "PBE0-D3(BJ)": 45.7, "r²SCAN-D4": 38.4, "LC-ωPBE-D3(BJ)": 45.2, "CCSD(T)": 54.0, "ωB97M-V in C-PCM": 47.7}, {"member": "F⁻", "note": "Associative.", "ωB97M-V": 23.5, "PBE0-D3(BJ)": 30.6, "r²SCAN-D4": 23.2, "LC-ωPBE-D3(BJ)": 35.1, "CCSD(T)": 31.1, "ωB97M-V in C-PCM": 17.0}, {"member": "HF₂⁻", "note": "Associative.", "ωB97M-V": 35.3, "PBE0-D3(BJ)": 40.6, "r²SCAN-D4": 30.4, "LC-ωPBE-D3(BJ)": 46.6, "CCSD(T)": 44.0, "ωB97M-V in C-PCM": 29.4}, {"member": "water, helped by HF", "note": "Associative.", "ωB97M-V": 45.1, "PBE0-D3(BJ)": 50.4, "r²SCAN-D4": 41.6, "LC-ωPBE-D3(BJ)": 50.8, "CCSD(T)": 54.8, "ωB97M-V in C-PCM": 51.5}]}, {"quantity": "the path's highest free energy above the separate reactants at 25 °C, in kJ/mol", "methods_and_checks": ["Each cluster is a free molecule, whose name gives the bond that breaks after a dash, or as atoms 1 and 2 of its SMILES, and one step's rate isn't a film's etch rate. The functionals' values are def2-TZVPD single points by PySCF 2.15.1, in SMD water unless another continuum is named, on B3LYP-D4's structures, which a learned potential proposed, and with B3LYP-D4's vibrations. Any CCSD(T) is Psi4 1.11's DLPNO, with MP2's correction to the basis limit and ωB97M-V's solvation. The separate reactants are the cluster alone, and the etchant with its waters, each at 1 mol/L but for water, which is pure. Every method's barrier is along the path whose top is the lowest found by ωB97M-V, though it may start from a minimum beside that path, and every method's highest free energy is on that same path, which needn't be the lowest by the other methods. These calculations missed their check against measurements. ωB97M-V's barriers are 13 kJ/mol (17%) off on average for molecules in water, and order 49 of 53 clearly different pairs rightly, but its differences are about as far off as the measured ones are large. Against films' etch rates it's 27 kJ/mol (30%) off for Si, Ge and their compounds, and 44 (54%) too low for metals' oxides. It orders only 24 of 35 clear pairs of films rightly, and wrongly makes nitride faster than silica in dilute HF, and Ge slower than Si in H₂O₂.", {"for": ["OH⁻", "H₃O⁺ (hydrolysis)", "water, helped by HF"], "about": "Water's own path also runs in such a bath, so a barrier above water's doesn't mean that this etchant slows the step."}, {"for": ["H₃O⁺ (hydrolysis)"], "about": "H₃O⁺ has to stay beside the bond, and one of its own few waters attacks, so its barrier is probably higher than in a bath. "}], "members": [{"member": "water", "ωB97M-V": 39.6, "PBE0-D3(BJ)": 43.9, "r²SCAN-D4": 39.5, "LC-ωPBE-D3(BJ)": 44.2, "CCSD(T)": 45.8, "ωB97M-V in C-PCM": 41.1}, {"member": "OH⁻", "ωB97M-V": 14.9, "PBE0-D3(BJ)": 22.0, "r²SCAN-D4": 14.3, "LC-ωPBE-D3(BJ)": 26.4, "CCSD(T)": 22.4, "ωB97M-V in C-PCM": 7.6}, {"member": "H₃O⁺ (hydrolysis)", "PBE0-D3(BJ)": 61.8, "r²SCAN-D4": 60.8, "LC-ωPBE-D3(BJ)": 64.4, "CCSD(T)": 72.0, "ωB97M-V in C-PCM": 71.3}, {"member": "HF", "ωB97M-V": 43.1, "PBE0-D3(BJ)": 45.7, "r²SCAN-D4": 38.4, "LC-ωPBE-D3(BJ)": 45.2, "CCSD(T)": 54.0, "ωB97M-V in C-PCM": 47.7}, {"member": "F⁻", "ωB97M-V": 23.5, "PBE0-D3(BJ)": 30.6, "r²SCAN-D4": 19.7, "LC-ωPBE-D3(BJ)": 35.1, "CCSD(T)": 31.1, "ωB97M-V in C-PCM": 16.3}, {"member": "HF₂⁻", "ωB97M-V": 35.3, "PBE0-D3(BJ)": 40.6, "r²SCAN-D4": 30.4, "LC-ωPBE-D3(BJ)": 46.6, "CCSD(T)": 44.0, "ωB97M-V in C-PCM": 29.4}, {"member": "water, helped by HF", "ωB97M-V": 45.1, "PBE0-D3(BJ)": 50.4, "r²SCAN-D4": 41.6, "LC-ωPBE-D3(BJ)": 50.8, "CCSD(T)": 54.8, "ωB97M-V in C-PCM": 51.5}]}, {"quantity": "the free energy of the whole reaction with the neutral reagent, between separate molecules with no explicit water at 25 °C, in kJ/mol", "methods_and_checks": ["Each cluster is a free molecule, whose name gives the bond that breaks after a dash, or as atoms 1 and 2 of its SMILES, and one step's rate isn't a film's etch rate. The functionals' values are def2-TZVPD single points by PySCF 2.15.1, in SMD water unless another continuum is named, on B3LYP-D4's structures, which a learned potential proposed, and with B3LYP-D4's vibrations. Any CCSD(T) is Psi4 1.11's DLPNO, with MP2's correction to the basis limit and ωB97M-V's solvation. The separate reactants are the cluster alone, and the etchant with its waters, each at 1 mol/L but for water, which is pure.", "Against eight measured equilibria, ωB97M-V's net reactions are 28 kJ/mol (109%) too favourable for the four in which HF replaces a borate's OH, and 6 (47%) off on average for the rest.", {"for": ["HF"], "about": "Against the NBS tables (Wagman et al., J. Phys. Chem. Ref. Data 11, Suppl. 2, 1982), ωB97M-V in SMD hydrates a lone HF 14 kJ/mol (43%) too weakly, and a water 4 kJ/mol (16%) too strongly, which by itself makes the side with HF too high."}], "members": [{"member": "water", "ωB97M-V": -11.6, "PBE0-D3(BJ)": -6.4, "r²SCAN-D4": -11.6, "LC-ωPBE-D3(BJ)": -9.4, "CCSD(T)": -11.8, "ωB97M-V in C-PCM": -17.3}, {"member": "HF", "ωB97M-V": -44.6, "PBE0-D3(BJ)": -38.0, "r²SCAN-D4": -46.5, "LC-ωPBE-D3(BJ)": -41.2, "CCSD(T)": -45.8, "ωB97M-V in C-PCM": -48.1}], "agreement": {"margin": 4.0, "all methods": {"on_each_member's_sign": {"agree": 2, "disagree": 0}, "on_each_pair's_order": {"agree": 1, "disagree": 0}}, "PBE0-D3(BJ) against ωB97M-V": {"on_each_member's_sign": {"agree": 2, "disagree": 0}, "on_each_pair's_order": {"agree": 1, "disagree": 0}, "mean_difference": 5.9, "mean_absolute_difference_as_percent_of_the_mean_size": 21.0, "mean_absolute_difference_in_changes_between_members_as_percent_of_their_mean_size": 4.2}, "r²SCAN-D4 against ωB97M-V": {"on_each_member's_sign": {"agree": 2, "disagree": 0}, "on_each_pair's_order": {"agree": 1, "disagree": 0}, "mean_difference": -0.95, "mean_absolute_difference_as_percent_of_the_mean_size": 3.4, "mean_absolute_difference_in_changes_between_members_as_percent_of_their_mean_size": 5.8}, "LC-ωPBE-D3(BJ) against ωB97M-V": {"on_each_member's_sign": {"agree": 2, "disagree": 0}, "on_each_pair's_order": {"agree": 1, "disagree": 0}, "mean_difference": 2.8, "mean_absolute_difference_as_percent_of_the_mean_size": 10.0, "mean_absolute_difference_in_changes_between_members_as_percent_of_their_mean_size": 3.6}, "CCSD(T) against ωB97M-V": {"on_each_member's_sign": {"agree": 2, "disagree": 0}, "on_each_pair's_order": {"agree": 1, "disagree": 0}, "mean_difference": -0.7, "mean_absolute_difference_as_percent_of_the_mean_size": 2.5, "mean_absolute_difference_in_changes_between_members_as_percent_of_their_mean_size": 3.0}, "ωB97M-V in C-PCM against ωB97M-V": {"on_each_member's_sign": {"agree": 2, "disagree": 0}, "on_each_pair's_order": {"agree": 1, "disagree": 0}, "mean_difference": -4.6, "mean_absolute_difference_as_percent_of_the_mean_size": 16.4, "mean_absolute_difference_in_changes_between_members_as_percent_of_their_mean_size": 6.7}}}]}